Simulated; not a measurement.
{"formula": "NaTlI2", "space_group": "R-3m", "property": "refractive index and optical absorption", "method": {"name": "r²SCAN with spin–orbit coupling, by independent particles, with the shift that would give HSE06's gap without the coupling, and without excitons, local fields or phonons", "program": "dft", "known_error": "In our tests it missed 15 measured gaps of compounds of Tl, Pb or Bi by 0.4 eV on average, mostly too low, and eight refractive indices were 4% too high."}, "notes": ["Each transition is smeared by 0.1 eV, which limits how well an onset is placed.", "In our tests on five halides of Tl or Pb, HSE06's gap with the coupling was 0.4 to 1.0 eV narrower than the measured one.", "The remaining notes are on the crystal's structure and ground state.", "Without spin–orbit coupling, the gap in r²SCAN+rVV10 of a halide of Tl or Pb is typically about 10% too narrow.", "With spin–orbit coupling a gap in r²SCAN+rVV10 is usually too narrow, so it needn't be nearer the real one than the gap without."], "values": {"refractive_index_at_long_wavelengths": 2.17, "electronic_permittivity": 4.69, "refractive_index_at_589_nm": 2.3, "refractive_index_at_589_nm_by_polarisation": {"across c": 2.27, "along c": 2.37}, "birefringence_at_long_wavelengths": 0.078, "birefringence_at_589_nm": 0.1, "abbe_number": 11, "onset_of_direct_absorption_at_1_per_μm_eV": 3.21, "onset_above_band_gap_eV": 0.23, "onset_of_direct_absorption_at_10_per_μm_eV": 3.76, "direct_absorption_at_589_nm_per_μm": 0, "efficiency_of_an_ideal_solar_cell_0.5_μm_thick_by_direct_absorption_percent": 2.6}, "structure": {"cell": {"a": 4.653, "c": 23.869}, "sites": [["Na", "3a", 0, 0, 0], ["Tl", "3b", 0, 0, 0.5], ["I", "6c", 0, 0, 0.259]], "relaxed_in": "r²SCAN+rVV10", "starting_structure": "a calculated one from the Alexandria database"}, "ground_state": {"method": "r²SCAN+rVV10", "program": "dft", "energy_above_hull_meV_per_atom": 18, "magnetic_order": "none"}, "notes_on_the_results": {"notes": ["Every transition is moved up by 0.23 eV, which without the coupling would make the least direct gap 3.46 eV, as in HSE06. The coupling narrows r²SCAN's least direct gap by 0.37 eV, to 2.86 eV, which the shift makes 3.09 eV. It narrows r²SCAN's band gap by 0.30 eV, and the same change turns the 3.29 eV in HSE06 into 2.99 eV.", "Some polarisation reaches 1 per μm at 3.15 eV, and at 3.28 eV all of them do, a spread of 0.13 eV. By axis, it is first reached at 3.28 eV across c and 3.15 eV along c.", "Up to 10 eV, the mean ε₂, smoothed by 0.1 eV, has peaks of 6.5 at 4.2 eV, 8.4 at 5.0 eV, 8.0 at 5.6 eV and 4.8 at 7.4 eV.", "Sunlight (AM1.5G) offers 1.9 mA/cm² above the band gap of 2.99 eV, of which a film 500 nm thick on a mirror, with no reflection at its front, absorbs 1.0 by direct transitions. With only the radiative loss of a perfect absorber with that gap, a film's efficiency would be 2.6%.", "Without the coupling, by the same functional and shift, absorption would reach 1 per μm at 3.74 eV, which is 0.45 eV above its band gap of 3.29 eV; the spread between polarisations would be 0.54 eV; the index at 589 nm would be 2.23; the Abbe number would be 14.3; a film's efficiency would be 0.7%."]}, "run_times": {"this_property": ["r²SCAN single point, 2 runs (4 atoms): 5 s (64 k-points) and 6 s (256 k-points) on 4 vCPUs (Intel Xeon).", "r²SCAN single point with band energies, 2 runs (4 atoms, 64 k-points): 9 s (bands at 13 k-points) and 13 s (bands at 48 k-points) on 4 vCPUs (Intel Xeon).", "HSE06 single point with band energies (4 atoms, 64 k-points, bands at 1 k-point): 15 s on 16 vCPUs (Intel Xeon).", "r²SCAN+SOC single point with band energies (4 atoms, 64 k-points, with a search for the band edges over many further k-points): 10 s on 16 vCPUs (Intel Xeon).", "r²SCAN+SOC single point with independent-particle optics (4 atoms, 108 k-points, 13,500-point k-mesh for the optics, 108 bands): 7.0 min on 16 vCPUs (Intel Xeon).", "r²SCAN single point with independent-particle optics (4 atoms, 108 k-points, 13,500-point k-mesh for the optics, 54 bands): 43 s on 16 vCPUs (Intel Xeon).", "r²SCAN single point with independent-particle optics (4 atoms, 108 k-points, 54 bands, k·p interpolation between the k-points): 31 s on 4 vCPUs (Intel Xeon).", "Together these used 2.2 vCPU-hours."]}}